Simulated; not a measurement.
{"formula": "Li2CaMnCl8", "space_group": "P-1", "property": "refractive index and optical absorption", "method": {"name": "r²SCAN+U+rVV10 by independent particles, moved to HSE06's gap, without excitons, local fields, phonons or spin–orbit coupling", "program": "dft", "known_error": "We have no test on magnets, and in our tests on 54 other crystals with direct gaps over 1.2 eV, it missed the refractive index measured below the gap by 3% on average."}, "notes": ["The onsets share the error of HSE06's gap. In our tests on 44 magnetic insulators of 3d metals, HSE06 missed the measured gap, mostly an edge of absorption, by 0.7 eV on average, and was usually too wide.", "The remaining notes are on the crystal's structure and ground state.", "In our tests on five chlorides and bromides, the gap in r²SCAN with a U was up to 1.5 eV too narrow.", "r²SCAN+U+rVV10 can choose the wrong magnetic order, or give one to a crystal that really has none."], "caution": "Some of these results are doubtful; see the notes after them.", "structure": {"cell": {"a": 6.211, "b": 6.221, "c": 7.74, "alpha": 68.84, "beta": 87.88, "gamma": 79.01}, "sites": [["Li", "2i", 0.4697, 0.319, 0.1988], ["Ca", "1a", 0, 0, 0], ["Mn", "1b", 0, 0, 0.5], ["Cl", "2i", 0.0851, 0.2601, 0.2145], ["Cl", "2i", 0.1376, 0.2092, 0.6457], ["Cl", "2i", 0.3352, 0.7691, 0.5203], ["Cl", "2i", 0.3999, 0.7319, 0.0718]], "relaxed_in": "r²SCAN+U+rVV10 (U = 1.7 eV on Mn)", "starting_structure": "a calculated one from the Alexandria database"}, "values": {"refractive_index_at_long_wavelengths": 2.0, "electronic_permittivity": 4.02, "refractive_index_at_589_nm": 2.19, "refractive_index_at_589_nm_by_polarisation": {"at 53° from b": 2.08, "at 32° from c": 2.22, "nearly perpendicular to the bc plane": 2.29}, "birefringence_at_long_wavelengths": 0.052, "birefringence_at_589_nm": 0.207, "abbe_number": null, "onset_of_direct_absorption_at_1_per_μm_eV": 1.72, "onset_above_band_gap_eV": 0.11, "onset_of_direct_absorption_at_10_per_μm_eV": 2.36, "direct_absorption_at_589_nm_per_μm": 8.3, "efficiency_of_an_ideal_solar_cell_0.5_μm_thick_by_direct_absorption_percent": 25.8}, "ground_state": {"method": "r²SCAN+U+rVV10", "program": "dft", "energy_above_hull_meV_per_atom": 65, "magnetic_order": "ferromagnetic", "kind_of_order_is_decided_in_this_method": false}, "notes_on_the_results": {"notes": ["Every transition is moved up by 0.84 eV, which makes the least direct gap 1.68 eV, as in HSE06. The band gap in HSE06 is 1.62 eV, and without phonons nothing is absorbed between the two.", "The transition across r²SCAN+U+rVV10's least direct gap, at Γ, is weak: its Kane energy 2|p|²/m is 0.08 eV, as a mean over polarisations. The first transition at that point whose mean Kane energy is 1 eV or more lies 2.99 eV higher.", "Some polarisation reaches 1 per μm at 1.68 eV, and at 1.86 eV all of them do, a spread of 0.18 eV. The first polarisation lies at 36° from c and the last at 26° from a, 90° apart.", "Up to 9 eV, the mean ε₂, smoothed by 0.1 eV, has peaks of 2.1 at 3.1 eV, 3.4 at 5.1 eV and 1.3 at 7.2 eV.", "Light of 589 nm lies above the direct gap, so the index there is the real part of a complex one, which we haven't tested and which can change fast with the wavelength. The mean index doesn't rise from 656 nm to 486, where it is 2.37 and 2.04, so it has no Abbe number.", "Sunlight (AM1.5G) offers 24.9 mA/cm² above the band gap of 1.62 eV, of which a film 500 nm thick on a mirror, with no reflection at its front, absorbs 21.3 by direct transitions. With only the radiative loss of a perfect absorber with that gap, a film's efficiency would be 25.8%. That is as uncertain as the absorption near the edge.", "The shift exceeds the gap that it corrects, so the strength of the absorption near the edge is uncertain. Where that absorption is strong, the index is uncertain too, even at long wavelengths. In a magnet one shift for all transitions is crude, and those within an ion's own shell, which colour many such crystals, are missing.", "The remaining notes are on the crystal's structure and ground state.", "The magnetic order is undecided, since the lowest states are too close to rank with confidence.", "The gap depends on the order: in r²SCAN+U+rVV10 and on the same k-points, another state, with opposed spins and no net moment, has a gap that is 0.18 eV wider."]}, "run_times": {"this_property": ["HSE06 single point with band energies (12 atoms, 32 k-points, bands at 6 k-points, spin-polarised): 19 s on 16 vCPUs (AMD EPYC).", "r²SCAN+U+rVV10 single point with independent-particle optics (12 atoms, 168 k-points, 107 bands, k·p interpolation between the k-points, spin-polarised): 29 s on 16 vCPUs (AMD EPYC).", "r²SCAN+U+rVV10 single point with independent-particle optics (12 atoms, 168 k-points, 1 k-point for the optics, 28 empty bands, spin-polarised): 49 s on 16 vCPUs (AMD EPYC).", "Together these used 26 vCPU-minutes."]}}